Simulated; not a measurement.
{"material": "amorphous C₆₇Si₃₃ at 2.208 g/cm³", "family": "covalent amorphous films", "design": {"base": "C", "second": "Si", "second_percent": 33, "third": null, "third_percent": 0, "fourth": null, "fourth_percent": 0, "packing": 80}, "nominal_atomic_percent": {"C": 67.0, "Si": 33.0}, "method": "One cell of this glass, which learned potentials quenched from the melt and DFT then relaxed. One cell's values scatter about the glass's. Springs hindered gas molecules from forming while it was hot, and where there is Si they also hinder any O from bonding to C or H. The density is an input. So fast a quench leaves far more dangling bonds than a real film has, and the composition may really crystallise or unmix. VASP then calculated the cells in r²SCAN+rVV10 at one k-point, without spin. A learned potential proposes how the ions follow a strain or a field, and directions in which it slides are pinned. That can leave one cell's modulus a fifth too high. The moduli are Voigt's averages, an upper bound. Neighbours are counted within 0.4 Å of the sum of their covalent radii but not across four-membered rings, and their means are over the atoms other than hydrogen. The mean bond length averages each kind of bond's median, and leaves out bonds to hydrogen. The formation energy is from the elements' crystals and molecules, with no correction. The electrons' responses are plain r²SCAN's. The spectrum is of independent electrons on a finer mesh, with the empty bands raised by HSE06's shift. The index is at 633 nm, from ε∞ in a finite field, with that spectrum's dispersion.", "check_against_measurements": {"summary": "Against measurements on deposited films, at their measured densities, this method's mean error, and its root-mean-square error in a change, were: Young's modulus 15% high and 31% (9 cases, and 4 with no value); index 31% high and 76% (10 cases, and 7 with no value); dielectric constant κ 4% low and 23% (13 cases, and 1 with no value). Over amorphous materials of all sorts, they were 1% high and 2% for 50 bond lengths, and 1% high and 13% for 53 coordination numbers. The index did no better than predicting no change. No formation energy or thermal conductivity was compared.", "properties": {"Young's modulus": {"bar": "missed, with an error in a change of 31%, against a bar of 22% and 143% for predicting no change", "least_change_taken_as_resolved": "37%"}, "dielectric constant κ": {"bar": "missed, with an error in a change of 23%, against a bar of 15% and 40% for predicting no change", "least_change_taken_as_resolved": "27%"}, "mean bond length": {"bar": "missed, with an error in a change of 2.7% among films, against a bar of 2% and 22% for predicting no change", "least_change_taken_as_resolved": "4%"}, "mean coordination number": {"bar": "missed, with an error in a change of 13% (15% among films), against a bar of 10% and 69% for predicting no change", "least_change_taken_as_resolved": "17%"}}, "failed": {"refractive index": "an error in a change of 76%, against a bar of 3.5% and 18% for predicting no change"}}, "atoms_in_the_cell": {"C": 67, "Si": 33}, "density_g_per_cm3": 2.208, "youngs_modulus_gpa": 154.753, "mean_coordination": 3.34, "mean_bond_length_angstrom": 1.8, "formation_energy_ev_per_atom": 0.556, "pressure_gpa": -1.982, "bulk_modulus_gpa": 102.932, "shear_modulus_gpa": 61.929, "hse06_gap_between_levels_at_gamma_ev": 0.366, "failures": ["It gave no response to a field. Its gap in r²SCAN is under 0.25 eV, which is too narrow for a finite field."], "structure_from_the_learned_potential": {"cubic_cell_side_angstrom": 10.92, "positions_angstrom": {"C": [[9.036, 3.008, 9.686], [0.988, 0.237, 9.999], [1.339, 10.554, 4.171], [1.924, 8.284, 10.832], [5.645, 3.595, 1.183], [5.17, 10.697, 6.807], [6.291, 6.917, 8.833], [7.738, 7.906, 4.695], [0.604, 9.481, 6.226], [0.097, 8.446, 7.033], [1.361, 7.562, 3.126], [0.674, 4.981, 0.442], [0.936, 9.31, 4.894], [10.314, 4.635, 0.04], [7.441, 5.219, 5.862], [8.813, 5.471, 6.004], [7.219, 2.313, 4.86], [10.228, 3.708, 9.816], [3.947, 8.251, 7.819], [5.173, 9.945, 4.324], [0.998, 6.168, 1.24], [9.078, 6.322, 1.489], [0.851, 7.933, 4.358], [8.022, 4.117, 0.772], [1.091, 0.956, 4.931], [1.164, 6.23, 2.614], [1.978, 10.483, 2.969], [0.894, 7.403, 0.36], [8.465, 7.151, 7.782], [5.737, 2.498, 0.293], [0.104, 6.936, 5.088], [9.291, 7.188, 0.331], [10.467, 7.291, 6.344], [3.049, 8.657, 0.672], [8.014, 3.147, 10.651], [8.225, 9.084, 5.021], [0.807, 5.123, 3.555], [6.824, 4.27, 1.516], [1.222, 3.771, 3.48], [7.079, 7.046, 7.682], [4.131, 5.939, 10.34], [10.868, 5.578, 4.638], [4.545, 0.094, 1.57], [9.976, 0.006, 0.879], [10.32, 7.877, 9.312], [8.709, 10.196, 5.416], [3.421, 4.926, 10.852], [0.234, 8.536, 8.436], [0.565, 3.293, 9.091], [10.522, 7.566, 10.697], [5.551, 10.502, 9.933], [8.985, 7.497, 9.008], [9.141, 5.007, 0.872], [9.314, 0.355, 5.862], [10.873, 0.058, 0.045], [8.256, 7.27, 10.202], [9.294, 6.644, 6.718], [3.652, 3.031, 4.921], [7.335, 1.598, 3.757], [9.927, 3.307, 5.386], [5.247, 10.333, 5.567], [3.102, 9.515, 8.198], [7.38, 0.795, 2.727], [6.878, 6.958, 10.13], [4.53, 3.879, 5.58], [9.9, 4.709, 5.343], [6.928, 2.24, 10.576]], "Si": [[8.23, 10.825, 1.275], [4.655, 1.055, 10.837], [0.343, 2.571, 4.462], [4.452, 6.576, 8.635], [5.443, 6.986, 0.425], [6.38, 3.959, 5.039], [5.008, 9.73, 8.356], [8.646, 2.082, 6.048], [3.411, 0.307, 7.336], [2.206, 1.494, 10.841], [4.166, 7.32, 6.072], [0.244, 1.374, 8.59], [1.991, 3.5, 7.707], [2.934, 3.052, 3.134], [2.925, 0.881, 2.113], [7.989, 7.031, 2.87], [1.64, 9.396, 9.319], [7.024, 8.838, 1.713], [7.282, 0.483, 10.03], [2.521, 8.805, 2.436], [8.818, 1.609, 8.478], [5.892, 10.571, 2.764], [1.875, 3.854, 10.474], [3.584, 2.068, 8.849], [2.496, 1.917, 5.86], [4.041, 4.453, 1.691], [3.707, 5.079, 6.837], [4.734, 9.453, 0.464], [0.187, 0.34, 6.474], [4.174, 8.373, 3.989], [6.659, 5.213, 3.093], [4.829, 6.487, 2.621], [6.572, 6.899, 5.92]]}}, "structure_relaxed_by_dft": {"cubic_cell_side_angstrom": 10.92, "positions_angstrom": {"C": [[9.041, 2.995, 9.7], [1.012, 0.249, 9.991], [1.33, 10.571, 4.129], [1.882, 8.272, 10.808], [5.67, 3.604, 1.193], [5.077, 10.687, 6.761], [6.248, 6.898, 8.832], [7.732, 7.91, 4.777], [0.611, 9.488, 6.184], [0.086, 8.457, 7.004], [1.364, 7.548, 3.105], [0.689, 4.981, 0.415], [0.932, 9.322, 4.852], [10.32, 4.643, 0.002], [7.42, 5.204, 5.849], [8.802, 5.488, 6.001], [7.181, 2.306, 4.879], [10.218, 3.722, 9.798], [3.921, 8.243, 7.813], [5.191, 9.862, 4.299], [0.991, 6.153, 1.218], [9.071, 6.302, 1.479], [0.837, 7.938, 4.329], [8.049, 4.097, 0.791], [1.06, 0.974, 4.892], [1.215, 6.212, 2.617], [1.964, 10.502, 2.92], [0.856, 7.374, 0.352], [8.42, 7.182, 7.766], [5.766, 2.468, 0.355], [0.075, 6.955, 5.055], [9.254, 7.154, 0.307], [10.437, 7.32, 6.317], [2.987, 8.715, 0.608], [8.036, 3.112, 10.687], [8.189, 9.079, 5.164], [0.816, 5.118, 3.548], [6.855, 4.271, 1.53], [1.205, 3.742, 3.447], [7.03, 7.066, 7.672], [4.094, 6.012, 10.395], [10.863, 5.579, 4.624], [4.596, 0.018, 1.576], [10.059, 0.198, 0.948], [10.292, 7.882, 9.296], [8.697, 10.195, 5.524], [3.434, 4.937, 10.871], [0.196, 8.565, 8.419], [0.559, 3.295, 9.082], [10.498, 7.546, 10.678], [5.586, 10.472, 9.924], [8.947, 7.505, 8.998], [9.177, 4.984, 0.868], [9.293, 0.383, 5.92], [0.01, 0.146, 0.08], [8.216, 7.265, 10.196], [9.263, 6.668, 6.703], [3.616, 3.063, 4.902], [7.334, 1.589, 3.78], [9.881, 3.3, 5.368], [5.214, 10.304, 5.533], [3.098, 9.55, 8.213], [7.394, 0.773, 2.762], [6.832, 6.945, 10.126], [4.518, 3.889, 5.562], [9.887, 4.712, 5.342], [6.969, 2.182, 10.656]], "Si": [[8.331, 10.843, 1.328], [4.706, 1.018, 10.856], [0.235, 2.54, 4.339], [4.401, 6.577, 8.667], [5.425, 7.077, 0.458], [6.364, 3.976, 4.977], [4.996, 9.721, 8.328], [8.593, 2.097, 6.107], [3.37, 0.341, 7.346], [2.323, 1.464, 10.726], [4.104, 7.269, 6.085], [0.277, 1.384, 8.595], [1.94, 3.534, 7.71], [2.947, 3.048, 3.102], [2.975, 0.87, 2.083], [8.184, 6.995, 2.968], [1.614, 9.415, 9.311], [7.276, 8.821, 1.823], [7.335, 0.424, 10.078], [2.519, 8.815, 2.413], [8.819, 1.585, 8.503], [5.948, 10.495, 2.761], [1.909, 3.827, 10.464], [3.681, 2.16, 8.795], [2.416, 1.987, 5.893], [4.074, 4.477, 1.701], [3.707, 5.046, 6.93], [4.717, 9.409, 0.423], [0.193, 0.346, 6.437], [4.15, 8.308, 3.992], [6.736, 5.239, 3.092], [4.896, 6.481, 2.636], [6.513, 6.863, 5.919]]}}, "run_times": ["melt and quenches on learned NEPs in LAMMPS, and an anneal on PET-MAD-S 1.6, 6 runs (100 atoms): 5,055 to 5,920 s each on 4 vCPUs (AMD EPYC).", "r²SCAN+rVV10 relaxation in VASP, 5 runs (100 atoms): 362 to 1,998 s each on 16 vCPUs (AMD EPYC, Intel Xeon).", "a step, with no result, 3 runs: 46 to 87 s each on 16 vCPUs (AMD EPYC).", "r²SCAN+rVV10 elastic constants in VASP, 4 runs (100 atoms): 664 to 1,241 s each on 16 vCPUs (AMD EPYC, Intel Xeon).", "HSE06 levels in VASP, 3 runs (100 atoms): 86 to 100 s each on 16 vCPUs (AMD EPYC).", "r²SCAN optical spectrum in VASP, 3 runs (100 atoms): 369 to 621 s each on 16 vCPUs (AMD EPYC, Intel Xeon)."]}